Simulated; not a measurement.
{"formula": "NaBr·2H2O", "space_group": "P2_1/c", "property": "point defect", "of": {"defect": "Gd on Na's site"}, "method": {"name": "DD-RSH-CAM supercell at one k-point, with the atoms held where r²SCAN+rVV10 left them after a search in PBEsol, and corrected for its size, with the 4f electrons of Gd held in the core, as many as Gd³⁺ has", "program": "VASP 6.6.1, with our DFT code for the band gap and the permittivities, and pydefect 0.10.1 for the correction", "known_error": "This sort of defect wasn't checked systematically, but donors' levels deeper than 0.1 eV were 0.4 eV from measured ones on average, and anion vacancies' 0.2 eV; any level at which the 4f shell of Gd gains or loses an electron is missing, and so is any charge that needs one."}, "notes": ["Charges from +2 to 0 were calculated, in a supercell of 96 atoms whose images lie 10.3 Å apart. There, at one mean-value k-point, away from Γ, VASP relaxed 13 defect structures with PBEsol, and then, with r²SCAN+rVV10, the best at each charge that the defect held. A relaxation stops, often at its first step in the second functional, once it is predicted to gain under 4 meV more in the first or 8 meV in the second, and that gain is counted. One that runs out of steps may have up to 50 meV left. The size correction (after Kumagai and Oba) uses a static permittivity of 4.0 to 5.4 by axis.", "Only the nearest neighbours are listed, so longer bonds may be left out.", "In our tests on nine oxides of Zn, Cd or main-group metals, DD-RSH-CAM's gap was always wider than the measured one, by 0.7 eV on average. So this gap may be too wide, and levels may lie nearer one edge or both than is given.", "The remaining notes are on the crystal's structure and ground state.", "The gap in r²SCAN+rVV10 is typically 20 to 30% too narrow, by our tests."], "caution": "Some of these results are doubtful; see the notes after them.", "values": {"host_band_gap_eV": 8.21, "stable_charges": [2, 1, 0], "further_charges_may_be_stable": true, "transition_levels": [{"charges": "+2/+1", "above_valence_band_eV": 5.63, "below_conduction_band_eV": 2.58}, {"charges": "+1/0", "above_valence_band_eV": 7.35, "below_conduction_band_eV": 0.86}]}, "structure": {"cell": {"a": 6.553, "b": 10.271, "c": 6.637, "beta": 115.31}, "sites": [["Na", "4e", 0.0099, 0.1674, 0.4533], ["O", "4e", 0.2073, 0.6851, 0.8303], ["O", "4e", 0.2211, 0.0115, 0.7234], ["H", "4e", 0.2183, 0.5969, 0.7807], ["H", "4e", 0.2434, 0.0405, 0.8714], ["H", "4e", 0.3609, 0.7036, 0.9373], ["H", "4e", 0.3707, 0.5135, 0.2392], ["Br", "4e", 0.2948, 0.1195, 0.2182]], "relaxed_in": "r²SCAN+rVV10", "starting_structure": "a calculated one from the Materials Project"}, "ground_state": {"method": "r²SCAN+rVV10", "program": "our DFT code", "energy_above_hull_meV_per_atom": 0, "magnetic_order": "none"}, "notes_on_the_results": {"notes": ["VASP then ran DD-RSH-CAM on three of the defect's structures and on the perfect cell, with the atoms held. Those are the states that were stable in r²SCAN or might become so, and the hybrid hasn't tested any other charge. The valence-band top is the perfect cell's highest level, moved by r²SCAN's step from its k-point to the true top, and the gap of 8.2 eV is DD-RSH-CAM's by our DFT code. DD-RSH-CAM's share of exact exchange falls from 100% at short range to 42% at long range, which is the inverse of the crystal's electronic permittivity, and is half way between at 0.4 Å.", "As the Fermi level rises through the gap, the defect's charge goes from +2 to +1, then 0. (+2/+1) lies 5.63 eV above the valence-band top and 2.58 eV below the conduction-band bottom. (+1/0) lies 7.35 eV above the valence-band top and 0.86 eV below the conduction-band bottom. No negative state was found to be stable in the gap.", "Counting from the valence-band top, the study from r²SCAN+rVV10's energies, in HSE06's gap of 5.7 eV, has (+2/+1) at 4.11 eV; (+1/0) at 5.14 eV. That puts (+2/+1) 1.63 eV and (+1/0) 0.60 eV below HSE06's conduction-band bottom.", "At a charge of +2, it has 4 O at 2.31 to 2.36 Å, 2 Br at 2.80 Å and 4 H at 2.82 to 2.91 Å, where Na had 4 O at 2.35 to 2.42 Å, 4 H at 2.76 to 2.85 Å and 2 Br at 2.93 Å. At a charge of +1, with one unpaired electron and 88% of the atoms' spin on one Gd, it has 4 O at 2.37 to 2.48 Å, 5 H at 2.84 to 3.02 Å and 2 Br at 2.87 to 2.93 Å, where Na had 4 O at 2.35 to 2.42 Å, 4 H at 2.76 to 2.85 Å and 2 Br at 2.93 Å, and lies 0.3 Å off the site. At a charge of 0, it has 6 H at 2.33 to 3.00 Å, 4 O at 2.35 to 2.51 Å and 2 Br at 2.87 to 3.02 Å, where Na had 4 O at 2.35 to 2.42 Å, 4 H at 2.76 to 2.85 Å and 2 Br at 2.93 Å, and lies 0.5 Å off the site, and 3 H atoms have moved 0.9 to 1.0 Å off their sites.", "At a charge of 0, DD-RSH-CAM leaves a force of 0.9 eV/Å, net of any in the perfect cell, on an atom, so that state might gain up to some tenths of an eV by relaxing.", "The 4f electrons of Gd are held in the core, so any band edge, level or trapping that they would bring is left out. No run was made at a negative charge, since the search stops where PBEsol shows no level of the defect's own for more electrons, so such a state isn't ruled out."]}, "run_times": {"this_property": ["Our DFT code, r²SCAN DFPT permittivity and Born charges with their ground state (32 atoms, 24 k-points, further k-points of its own for the field's response): 20 s on 16 vCPUs (AMD EPYC).", "Our DFT code, RPA@r²SCAN dielectric matrix at one q-point with its ground state (32 atoms, 3 k-points, 1,685 empty bands, 150 eV screening cutoff): 87 s on 16 vCPUs (Intel Xeon).", "Our DFT code, DD-RSH-CAM single point (32 atoms, 20 k-points): 2.0 min on 16 vCPUs (Intel Xeon).", "Our DFT code, DD-RSH-CAM's screened stand-in single point with band energies (32 atoms, 20 k-points, bands at 2 k-points): 3.3 min on 16 vCPUs (Intel Xeon).", "Our DFT code, r²SCAN single point (32 atoms, 24 k-points): 12 s on 4 vCPUs (AMD EPYC).", "Our DFT code, r²SCAN single point (32 atoms, 96 k-points): 10 s on 16 vCPUs (AMD EPYC).", "Our DFT code, r²SCAN single point with band energies, 3 runs (32 atoms, 24 k-points): from 6 s (bands at 20 k-points) to 9 s (bands at 86 k-points) on 16 vCPUs (AMD EPYC), summing to 23 s.", "Our DFT code, HSE06 single point with band energies (32 atoms, 20 k-points, bands at 2 k-points): 92 s on 16 vCPUs (Intel Xeon).", "Our DFT code, r²SCAN single point with band energies (32 atoms, 48 k-points, bands at 4 k-points): 5 s on 16 vCPUs (AMD EPYC).", "Our DFT code, r²SCAN DFPT Γ-point phonons, permittivity and Born charges with their ground state (32 atoms, 24 k-points, further k-points of its own for the field's response): 45 s on 16 vCPUs (Intel Xeon).", "pydefect, finite-size charge corrections, 11 runs: 2 to 3 s each on 4 vCPUs, summing to 24 s.", "Its runs, timed or not, include those on the perfect crystal, and the semilocal search for the defect's structures."]}}